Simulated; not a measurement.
{"title": "Ga dissolved in RuTi", "series": ["Ga in intermetallic compounds, on a host atom's site", "Guests in RuTi, on the Ru site", "Guests in RuTi, on the Ti site"], "method": "Plane-wave PAW DFT in our DFT code, in a neutral periodic cell of the ideal crystal, of fixed size, at 0 K, with no zero-point energy or spin–orbit coupling. The learned potential PET-OMat-S 1.0 proposed starting structures, and gives none of the values. r²SCAN relaxed them with quicker settings: a 2×2×2 k-mesh, a smearing of 0.2 eV, coarser grids, larger cores for a host's late metals, and plane waves that fade out around 390 eV. r²SCAN's energies are single points at those structures, on a 5×5×5 mesh (interpolated from a coarser one) with that cutoff at 450 eV and a search for lower electronic and magnetic states, and are extrapolated from a smearing of 0.1 eV to none. PBEsol, RPBE and optB86b-vdW gave single points on the coarse mesh, with spin only where r²SCAN has moments and with those structures stretched to each one's own lattice, and take r²SCAN's correction for the mesh.", "definitions": "A solution energy is that of putting one guest atom in the crystal, and is positive where that costs energy. The guest comes from orthorhombic (α) Ga. A removed host atom goes to a reservoir at either of two limits. Each is where the host meets that pure element (hexagonal close-packed Ru; hexagonal close-packed Ti) or, if that comes first, where the other element's vacancies cost nothing. Each method has its own limits, which are named as in r²SCAN. These are outer bounds, which ignore antisites, the host's other compounds and any that the guest would form. A relaxation volume is by how much the defect would swell a free crystal, from the cell's pressure. The strain energy is roughly what that swelling would take off the solution energy, and hasn't been taken off. A route's highest saddle includes the making of any vacancy, and so is its activation energy in equilibrium, along its easiest direction. Routes and sites that aren't listed aren't compared, and may be lower.", "known_errors": "These solution energies haven't been checked against measurements. In compounds, activation energies were on average 51% off the measured ones, and 9 of 10 were too high. That misses our mark for the values. In tests, a final mesh 1.6 times as dense moved 9 solution energies by 0.03 eV on average (0.9% of their size, and 0.06 eV at most). Cells of twice the size moved 15 solution energies by 0.05 eV on average (1.4% of their size, and 0.19 eV at most). VASP in our DFT code's place moved 9 solution energies by 0.01 eV on average (0.3% of their size, and 0.03 eV at most).", "doubts": ["Some of these results are doubtful; see the notes after them."], "host": {"name": "RuTi", "structure": "CsCl type", "space_group": "Pm-3m (221)", "r²SCAN lattice constants, Å": [3.066, 3.066, 3.066], "r²SCAN bulk modulus, GPa": 229, "supercell": "108 sites, at least 13.01 Å from their images", "formation energy, eV per atom": {"r²SCAN": -0.85, "PBEsol": -0.75, "RPBE": -0.74, "optB86b-vdW": -0.76}, "r²SCAN mean Bader charges, e": {"Ru": -1.45, "Ti": 1.45}, "r²SCAN chemical potentials, in eV from the pure elements'": {"Ru-rich": {"Ru": 0.0, "Ti": -1.7}, "Ti-rich": {"Ru": -1.7, "Ti": 0.0}}}, "sites": {"on the Ru site": {"solution energy, eV": {"against pure Ru": {"r²SCAN": 1.09, "PBEsol": 0.89, "RPBE": 1.0, "optB86b-vdW": 0.99}, "Ru-rich": {"r²SCAN": 1.09, "PBEsol": 0.89, "RPBE": 1.0, "optB86b-vdW": 0.99}, "Ti-rich": {"r²SCAN": -0.61, "PBEsol": -0.62, "RPBE": -0.48, "optB86b-vdW": -0.53}}, "agreement": "r²SCAN, PBEsol, RPBE and optB86b-vdW put its value against pure Ru from 0.89 to 1.09 eV, a spread of 18% of r²SCAN's value.", "in r²SCAN": {"guest's nearest atoms' distances, Å": {"Ti": [2.69, 2.69, 2.69, 2.69, 2.69, 2.69, 2.69, 2.69], "Ru": [3.04, 3.04, 3.04, 3.04, 3.05, 3.05]}, "guest's Bader charge, e": -0.72, "guest's Bader volume, Å³": 16.7, "guest's moment, μB": 0.0, "relaxation volume, Å³": 1.9, "those distances in the perfect crystal, Å": {"Ti": [2.66, 2.66, 2.66, 2.66, 2.66, 2.66, 2.66, 2.66], "Ru": [3.07, 3.07, 3.07, 3.07, 3.07, 3.07]}, "guest's distance from the site, Å": 0.0, "largest move of a host atom, Å": 0.04, "strain energy of the fixed cell, eV": 0.0, "atoms around the guest (x y z from it, Å)": "Ti -1.56 -1.55 1.55; Ti 1.56 -1.55 1.55; Ti -1.56 -1.55 -1.56; Ti -1.56 1.56 1.55; Ti 1.56 -1.55 -1.55; Ti -1.55 1.56 -1.55; Ti 1.56 1.56 1.55; Ti 1.56 1.56 -1.55; Ru 0.00 0.00 3.04; Ru 0.00 0.00 -3.04; Ru 0.00 -3.04 0.00; Ru -3.04 0.00 0.00; Ru 3.05 0.00 0.00; Ru 0.00 3.05 0.00"}}, "on the Ti site": {"solution energy, eV": {"against pure Ti": {"r²SCAN": 0.24, "PBEsol": 0.15, "RPBE": 0.25, "optB86b-vdW": 0.2}, "Ru-rich": {"r²SCAN": -1.46, "PBEsol": -1.36, "RPBE": -1.24, "optB86b-vdW": -1.32}, "Ti-rich": {"r²SCAN": 0.24, "PBEsol": 0.15, "RPBE": 0.25, "optB86b-vdW": 0.2}}, "agreement": "r²SCAN, PBEsol, RPBE and optB86b-vdW put its value against pure Ti from 0.15 to 0.25 eV, a spread of 42% of r²SCAN's value.", "in r²SCAN": {"guest's nearest atoms' distances, Å": {"Ru": [2.67, 2.67, 2.67, 2.67, 2.67, 2.67, 2.67, 2.67], "Ti": [3.02, 3.02, 3.02, 3.02, 3.02, 3.02]}, "guest's Bader charge, e": 0.25, "guest's Bader volume, Å³": 12.4, "guest's moment, μB": 0.0, "relaxation volume, Å³": -2.0, "those distances in the perfect crystal, Å": {"Ru": [2.66, 2.66, 2.66, 2.66, 2.66, 2.66, 2.66, 2.66], "Ti": [3.07, 3.07, 3.07, 3.07, 3.07, 3.07]}, "guest's distance from the site, Å": 0.0, "largest move of a host atom, Å": 0.05, "strain energy of the fixed cell, eV": 0.0, "atoms around the guest (x y z from it, Å)": "Ru 1.54 1.54 -1.54; Ru 1.54 -1.54 1.54; Ru 1.54 -1.54 -1.54; Ru -1.54 1.54 1.54; Ru 1.54 1.54 1.54; Ru -1.54 -1.54 1.54; Ru -1.54 -1.54 -1.54; Ru -1.54 1.54 -1.54; Ti 3.02 0.00 0.00; Ti 0.00 3.02 0.00; Ti -3.02 0.00 0.00; Ti 0.00 -3.02 0.00; Ti 0.00 0.00 3.02; Ti 0.00 0.00 -3.02"}}}, "compared": {"Ru-rich": {"lowest of these sites": {"r²SCAN": "Ti site", "PBEsol": "Ti site", "RPBE": "Ti site", "optB86b-vdW": "Ti site"}, "each route's highest saddle over the guest on its lowest site, eV": {"by Ru vacancies": {"r²SCAN": 9.62, "PBEsol": 9.03, "RPBE": 8.57, "optB86b-vdW": 8.93}, "by Ti vacancies": {"r²SCAN": 4.98, "PBEsol": 5.05, "RPBE": 4.53, "optB86b-vdW": 4.72}}, "lowest of these routes": {"r²SCAN": "by Ti vacancies", "PBEsol": "by Ti vacancies", "RPBE": "by Ti vacancies", "optB86b-vdW": "by Ti vacancies"}}, "Ti-rich": {"lowest of these sites": {"r²SCAN": "Ru site", "PBEsol": "Ru site", "RPBE": "Ru site", "optB86b-vdW": "Ru site"}, "each route's highest saddle over the guest on its lowest site, eV": {"by Ru vacancies": {"r²SCAN": 5.38, "PBEsol": 5.27, "RPBE": 4.85, "optB86b-vdW": 5.08}, "by Ti vacancies": {"r²SCAN": 7.53, "PBEsol": 7.33, "RPBE": 6.73, "optB86b-vdW": 6.99}}, "lowest of these routes": {"r²SCAN": "by Ru vacancies", "PBEsol": "by Ru vacancies", "RPBE": "by Ru vacancies", "optB86b-vdW": "by Ru vacancies"}}}, "notes_on_the_results": {"doubts": ["The route by Ru vacancies has doubts, which its own record lists.", "The route by Ti vacancies has doubts, which its own record lists."]}, "run_times": ["r²SCAN relaxation of the perfect supercell, in our DFT code (108 atoms): 68 s on 16 vCPUs (AMD EPYC).", "r²SCAN single points at the full cutoff, on the fine mesh with a search for lower electronic states, and on the coarse mesh, in our DFT code (108 atoms): 961 s on 16 vCPUs (AMD EPYC).", "single points in PBEsol, RPBE, optB86b-vdW, in our DFT code (108 atoms): 217 s on 8 vCPUs (AMD EPYC).", "relaxations of a reference crystal or molecule in each functional, in our DFT code, 8 runs (2 to 8 atoms): 6 to 183 s each on 8 vCPUs (AMD EPYC).", "a search for single sites' forms with the learned potential PET-OMat-S 1.0, which only proposes structures, 2 runs (108 atoms): 43 to 46 s each on 4 vCPUs (Intel Xeon).", "r²SCAN relaxations of one site, in our DFT code, 2 runs (108 atoms): 99 to 111 s each on 8 vCPUs (AMD EPYC 9755).", "r²SCAN single points at the full cutoff, on the fine mesh with a search for lower electronic states, and on the coarse mesh, in our DFT code, 2 runs (108 atoms): 40 to 41 s each on one H100.", "single points in PBEsol, RPBE, optB86b-vdW, in our DFT code, 2 runs (108 atoms): 12 to 14 s each on one H100."]}